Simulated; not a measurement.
{"formula": "Li3InF6", "space_group": "P2_1/c", "property": "effective masses", "method": {"name": "r²SCAN without spin–orbit coupling or phonons, as the bare bands' conductivity masses, averaged over each edge's carriers at 300 K", "program": "The DFT code and BoltzTraP2 26.3.1", "known_error": "We have no test on bands as narrow as its holes', whose masses depend strongly on the functional, and whose real carriers often hop as small polarons, while in our tests the electrons' masses of 12 semiconductors were 8% off HSE06's."}, "notes": ["A carrier's mass is the harmonic mean over directions.", "The distance to the next band is the least at one k-point, among the states within 0.1 eV of the edge.", "Coordinates of k are in the reciprocal axes of the conventional cell.", "The remaining notes are on the crystal's structure and ground state.", "The gap of a halide in r²SCAN is typically 25 to 35% too narrow, by our tests."], "caution": "Some of these results are doubtful; see the notes after them.", "structure": {"cell": {"a": 5.154, "b": 5.179, "c": 9.444, "beta": 122.43}, "sites": [["Li", "2a", 0, 0, 0], ["Li", "4e", 0.239, 0.023, 0.7333], ["In", "2d", 0.5, 0, 0.5], ["F", "4e", 0.0935, 0.1796, 0.4393], ["F", "4e", 0.2354, 0.6692, 0.4044], ["F", "4e", 0.4109, 0.1188, 0.2653]], "relaxed_in": "r²SCAN", "starting_structure": "a calculated one from the Alexandria database"}, "values": {"electron_mass_mₑ": 0.75, "electron_masses_by_direction_mₑ": {"at 26° from [101]": 0.73, "at 11° from [10−1]": 0.74, "along b": 0.78}, "electron_density_of_states_mass_mₑ": 0.74, "effective_density_of_conduction_states_at_300_K_per_cm3": 1.6e+19, "conduction_bottom_at": "Γ", "distance_to_the_next_conduction_band_eV": 1.36, "hole_mass_mₑ": 8.5, "hole_masses_by_direction_mₑ": {"along b": 4.5, "at 5° from c": 11, "at 5° from the normal to the bc plane": 22}, "hole_density_of_states_mass_mₑ": 17, "effective_density_of_valence_states_at_300_K_per_cm3": 1.8e+21, "valence_top_at": "near k = (0.43, 0, −0.22)", "distance_to_the_next_valence_band_eV": 0.0}, "ground_state": {"method": "r²SCAN", "program": "dft", "energy_above_hull_meV_per_atom": 43, "magnetic_order": "none"}, "notes_on_the_results": {"notes": ["HSE06 puts the valence top near k = (0, 0.14, 0), so the holes' masses may differ from these."]}, "run_times": {"this_property": ["r²SCAN single point with band energies, 5 runs (20 atoms, 48 k-points): from 12 s (bands at 74 k-points) to 34 s (bands at 320 k-points) on 16 vCPUs (Intel Xeon), summing to 89 s.", "r²SCAN single point with band energies (20 atoms, 48 k-points, bands at 1 k-point): 13 s on 4 vCPUs (Intel Xeon).", "BoltzTraP2, band interpolation and Boltzmann transport (20 atoms, 10 bands, 593 irreducible k-points): 7 s on 4 vCPUs (AMD EPYC).", "Together these used 25 vCPU-minutes."]}}